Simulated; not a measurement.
{"formula": "K2AgUSe4", "space_group": "P2/m", "property": "magnetic ground state among collinear orders", "method": {"name": "r²SCAN+rVV10", "program": "dft", "known_error": "On compounds of Ce, Yb and the actinides in our tests, it told rightly whether a magnet has a net moment or is an antiferromagnet in 29 of 41, and gave moments to 30 of 43 that have no magnetic order. Its competing phases and elements may have used any of our builds. Put on one zero, their energies agreed within 0.13 meV per atom in nine of ten, but about one magnetic run in fifty ended in another state."}, "notes": ["The moments are spins alone, and a site's is that within a sphere whose radius is about 0.4 of its atom's shortest bond.", "A label such as Se1 counts that element's sites, in the structure's order.", "The values with spin–orbit coupling rest on a further run, with no atom moved and the spins started along c. All the others leave it out. A small change in an actinide's spin doesn't show that the coupling matters little.", "A partly filled 5f shell has several states in r²SCAN, and a calculation can end in one that is up to 0.1 eV per atom above the lowest, with another gap and another ranking of the magnetic orders.", "The moments on uranium are the spins alone, without the orbital moment, which opposes the spin and is usually as large or larger. The real moments on uranium, and their order, may be quite different, or they may vanish.", "r²SCAN puts the filled 5f levels of uranium too high and the empty ones too low, which can close a gap.", "r²SCAN+rVV10 can give a metal moments that are too large, or that the real one lacks, and can choose the wrong order."], "caution": "Some of these results are doubtful; see the notes after them.", "values": {"magnetic_order": "antiferromagnetic", "kind_of_order_is_decided_in_this_method": false, "net_moment_μB_per_formula_unit": 0.0, "site_moments_μB": {"Ag": [0.07, -0.07], "U": [1.49, -1.49], "Se1": [0.11, -0.11], "Se2": [0.1, -0.1]}, "with_spin_orbit": {"sizes_of_spin_moments_μB": {"U": 1.31}}, "without_it_on_the_same_k_points": {"sizes_of_spin_moments_μB": {"U": 1.48}}, "list_of_orders": [{"order": "the ground state's order (spins opposed in none of the U–U pairs at 4.28 Å, none at 6.80 Å and all at 7.96 Å)", "energy_meV_per_magnetic_atom": -1.1}, {"order": "parallel spins", "energy_meV_per_magnetic_atom": 0}, {"order": "spins opposed in none of the U–U pairs at 4.28 Å, all at 6.80 Å and none at 7.96 Å", "energy_meV_per_magnetic_atom": 6.1}, {"order": "spins opposed in none of the U–U pairs at 4.28 Å, all at 6.80 Å and all at 7.96 Å", "energy_meV_per_magnetic_atom": 6.4}, {"order": "spins opposed in all of the U–U pairs at 4.28 Å, none at 6.80 Å and all at 7.96 Å", "energy_meV_per_magnetic_atom": 11.5}]}, "structure": {"cell": {"a": 6.802, "b": 4.276, "c": 7.962, "beta": 107.81}, "sites": [["K", "1a", 0, 0, 0], ["K", "1e", 0.5, 0.5, 0], ["Ag", "1f", 0, 0.5, 0.5], ["U", "1g", 0.5, 0, 0.5], ["Se", "2m", 0.2542, 0, 0.7083], ["Se", "2n", 0.269, 0.5, 0.2966]], "relaxed_in": "r²SCAN+rVV10", "starting_structure": "a calculated one from the Alexandria database"}, "ground_state": {"method": "r²SCAN+rVV10", "program": "dft", "energy_above_hull_meV_per_atom": 69}, "notes_on_the_results": {"notes": ["By their coarse meshes of k-points, the list's energies can be several meV off.", "The magnetic order is undecided, since the lowest states are too close to rank with confidence. One of them has a net moment of 1.0 μB per formula unit, and the values are for another. Spins are parallel out to 6.80 Å, and opposed in all of the U–U pairs at 7.96 Å and in none at 8.03 Å. The spins form alternating (001) layers, 7.6 Å apart.", "This is the lowest state found from ten collinear starts. The list's distances and energies, per U, are from rougher runs with fewer k-points, on the structure relaxed from parallel spins. With the full k-points, and relaxed only where that promised a gain, this state lies 0.6 meV per U below parallel spins. Relaxing this order promised next to no gain, so its structure is the one to which the parallel start relaxed. The list leaves out further states, from +9.9 up."]}}